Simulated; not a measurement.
{"formula": "ZrMnCoP2", "space_group": "I-4m2", "property": "optical response and colour of a metal", "method": {"name": "r²SCAN", "program": "dft", "known_error": "In our tests on 21 metals, its reflectance near 633 nm missed the measured one by 4 percentage points in the median, but by 19 to 28 in copper, TiN and AuAl₂, and in an earlier test by 38 in VN."}, "notes": ["The spectrum is that of independent particles, without local fields or spin–orbit coupling. The free electrons' damping isn't calculated, but taken as 0.1 eV. The transitions between bands are smeared by 0.1 eV, and their lifetimes, which would smooth peaks and dips, are left out.", "A reflectance is a flat surface's at normal incidence, and the colour is that of its mirror reflection in daylight. They and ε are means over polarisations. The film is free-standing and has that mean ε, and the sunlight is AM1.5G. The sphere is far smaller than the wavelength, and a value for a range is a mean over photon energy.", "The lowest plasmon is taken as the first energy at which ε₁ rises through zero with an ε₂ under 2, or under 5 if that zero is sharp. The strongest peak of energy loss can lie far higher. Over 8 eV ε₁ often grazes zero, so the plasmon can be many eV wide, and another zero could have counted. Its energy hasn't been tested against measurement.", "The remaining notes are on the crystal's structure and ground state.", "r²SCAN puts the magnetic metals Cr, Fe and Co too low in energy beside many of their compounds, so one that has been made can seem unstable, most of all where that element is among its competing phases."], "structure": {"cell": {"a": 3.717, "c": 9.245}, "sites": [["Zr", "2a", 0, 0, 0], ["Mn", "2c", 0, 0.5, 0.25], ["Co", "2d", 0, 0.5, 0.75], ["P", "4e", 0, 0, 0.3744]], "relaxed_in": "r²SCAN", "starting_structure": "a calculated one from the Alexandria database"}, "values": {"unscreened_plasma_energy_of_free_electrons_eV": 3.8, "least_unscreened_plasma_energy_over_polarisations_eV": 3.44, "polarisation_of_plasmon_and_onset": "along c", "lowest_plasmon_eV": 21.5, "interband_onset_eV": null, "reflectance_percent": {"450 nm": 44, "550 nm": 46, "633 nm": 45, "650 nm": 46}, "permittivity_at_633_nm": {"ε1": 4.0, "ε2": 15}, "interband_ε2": {"0.5 eV": 52, "0.75 eV": 48, "1 eV": 36, "1.25 eV": 27, "1.5 eV": 21, "2 eV": 15, "3 eV": 15, "5 eV": 12}, "colour_CIELAB": {"L*": 73, "a*": 0, "b*": 2, "C*": 2}, "sunlight_absorbed_by_an_opaque_piece_percent": 47, "daylight_through_a_10_nm_film_percent": 29, "width_of_hyperbolic_range_eV": 0.0, "absorption_of_a_small_sphere_in_water_um2_per_um3": {"400 to 700 nm": 14, "700 to 1350 nm": 6.0}, "mean_interband_ε2_from_800_to_2500_nm": 37}, "ground_state": {"method": "r²SCAN", "program": "dft", "energy_above_hull_meV_per_atom": 168, "magnetic_order": "none"}, "notes_on_the_results": {"notes": ["The free electrons' plasma energy is 3.80 eV (3.4 across c and 4.4 along c). The plasmon is given for light polarised along c, where the crystal conducts best. That polarisation's ε₁ first rises through zero at 1.55 eV, but with an ε₂ of 15 that is too damped to count as a plasmon. The lowest zero that is sharp, or has little loss, is the plasmon at 21.50 eV.", "Up to 8 eV, the mean ε₂ of the transitions between bands has local peaks of 56 at 0.6 eV, 12 at 5.5 eV and 12 at 6.5 eV. For light polarised along c, the ε₂ of the transitions between bands is already over 1 at 0.3 eV, the lowest energy that is looked at, so no onset is given. A clear window, in which it stays under 1 just above the plasmon, is looked for only where the plasmon lies under 5 eV.", "At 633 nm, depending on the polarisation, it reflects 47% across c and 43% along c, a contrast of 4 points.", "The absorption of a small sphere of it in water has no strong, clear peak between 0.5 and 5 eV, but rises to 35 μm² per μm³ by 5 eV. The sphere's plasmon needs ε₁ near −3.5 and a small ε₂.", "From 5.44 eV to 6.75 eV, ε₁ is negative for one polarisation and positive for another, and that is the widest of several such stretches. But to count as hyperbolic it has to be larger in size than ε₂ in both, and no such range is 0.05 eV wide. Within that stretch it comes nearest at 5.94 eV, where ε is 2.3 + 8.4i across c and −2.6 + 9.9i along c."]}, "run_times": {"this_property": ["r²SCAN single point with independent-particle optics (5 atoms, 972 k-points, 486-point k-mesh for the optics, 64 bands, k·p interpolation between the k-points): 48 s on 4 vCPUs (Intel Xeon)."]}}